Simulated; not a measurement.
{"formula": "Ca2Pd3SnGe4", "space_group": "P-4m2", "property": "plasma frequency and Fermi velocity", "method": {"name": "r²SCAN", "program": "The DFT code and BoltzTraP2 26.3.1", "known_error": "In our tests on 28 metals, its plasma frequencies missed the measured ones by 13% in the median and were mostly too high, most of all in the magnets Fe and FeSn, at 1.7 and 2.6 times the measured."}, "notes": ["BoltzTraP2 interpolated the bands from 270 irreducible k-points. The sums over the Fermi surface are at 300 K, without spin–orbit coupling. The plasma frequency is Drude's, unscreened. All electrons are taken to have one mean free path λ, which isn't calculated. Correlations that make electrons heavier are left out."], "structure": {"cell": {"a": 4.202, "c": 11.183}, "sites": [["Ca", "2g", 0, 0.5, 0.2609], ["Pd", "1a", 0, 0, 0], ["Pd", "2g", 0, 0.5, 0.6281], ["Sn", "1b", 0.5, 0.5, 0], ["Ge", "1c", 0.5, 0.5, 0.5], ["Ge", "1d", 0, 0, 0.5], ["Ge", "2g", 0, 0.5, 0.8456]], "relaxed_in": "r²SCAN", "starting_structure": "a calculated one from the Alexandria database"}, "values": {"plasma_frequency_eV": 4.32, "rms_fermi_velocity_1e5_m_per_s": 6.47, "resistivity_times_mean_free_path_1e-16_ohm_m2": 18.0, "lowest_plasma_frequency_eV": 3.41, "highest_plasma_frequency_eV": 4.72, "resistivity_times_mean_free_path_along_best_axis_1e-16_ohm_m2": 15.8, "resistivity_times_mean_free_path_along_worst_axis_1e-16_ohm_m2": 25.4}, "ground_state": {"method": "r²SCAN", "program": "dft", "energy_above_hull_meV_per_atom": 59, "magnetic_order": "none"}, "notes_on_the_results": {"notes": ["The plasma frequency is 4.72 eV in the ab plane and 3.41 along c, with a root mean square of 4.32. On their own k-mesh, these sums have 0.34 states per eV and atom at the Fermi level.", "The resistivity times λ is 15.8 × 10⁻¹⁶ Ω m² in the ab plane and 25.4 along c, with a harmonic mean of 18.0."]}, "run_times": {"this_property": ["r²SCAN single point with band energies (10 atoms, 256 k-points, bands at 50 k-points): 31 s on 4 vCPUs (AMD EPYC).", "r²SCAN single point with band energies, 4 runs (10 atoms, 256 k-points): from 15 s (bands at 105 k-points) to 39 s (bands at 320 k-points) on 16 vCPUs (AMD EPYC), summing to 94 s.", "BoltzTraP2, band interpolation and Boltzmann transport, 3 runs (10 atoms): from 4 s (5 bands, 50 irreducible k-points) to 6 s (6 bands, 270 irreducible k-points) on 4 vCPUs (AMD EPYC), summing to 14 s.", "Together these used 28 vCPU-minutes."]}}